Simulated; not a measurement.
{"formula": "LaGa2Al", "space_group": "Cmcm", "property": "optical response and colour of a metal", "method": {"name": "r²SCAN", "program": "dft", "known_error": "In our tests on 21 metals, its reflectance near 633 nm missed the measured one by 4 percentage points in the median, but by 19 to 28 in copper, TiN and AuAl₂, and in an earlier test by 38 in VN."}, "notes": ["The spectrum is that of independent particles, without local fields or spin–orbit coupling. The free electrons' damping isn't calculated, but taken as 0.1 eV. The transitions between bands are smeared by 0.1 eV, and their lifetimes, which would smooth peaks and dips, are left out.", "A reflectance is a flat surface's at normal incidence, and the colour is that of its mirror reflection in daylight. They and ε are means over polarisations. The film is free-standing and has that mean ε, and the sunlight is AM1.5G. The sphere is far smaller than the wavelength, and a value for a range is a mean over photon energy.", "r²SCAN misplaces the f levels of La, so the transitions from or to them are unreliable.", "The lowest plasmon is taken as the first energy at which ε₁ rises through zero with an ε₂ under 2, or under 5 if that zero is sharp. The strongest peak of energy loss can lie far higher. Over 8 eV ε₁ often grazes zero, so the plasmon can be many eV wide, and another zero could have counted. Its energy hasn't been tested against measurement."], "structure": {"cell": {"a": 6.719, "b": 11.576, "c": 4.496}, "sites": [["La", "4c", 0, 0.1659, 0.25], ["Ga", "8g", 0.2079, 0.4266, 0.25], ["Al", "4c", 0, 0.6277, 0.25]], "relaxed_in": "r²SCAN", "starting_structure": "a calculated one from the Open Quantum Materials Database"}, "values": {"unscreened_plasma_energy_of_free_electrons_eV": 3.77, "least_unscreened_plasma_energy_over_polarisations_eV": 2.88, "polarisation_of_plasmon_and_onset": "along c", "lowest_plasmon_eV": 13.27, "interband_onset_eV": null, "reflectance_percent": {"450 nm": 59, "550 nm": 63, "633 nm": 67, "650 nm": 67}, "permittivity_at_633_nm": {"ε1": -11, "ε2": 30}, "interband_ε2": {"0.5 eV": 41, "0.75 eV": 38, "1 eV": 37, "1.25 eV": 41, "1.5 eV": 42, "2 eV": 28, "3 eV": 14, "5 eV": 10}, "plasmonic_quality_−ε1/ε2_at_633_nm": 0.35, "colour_CIELAB": {"L*": 84, "a*": 1, "b*": 4, "C*": 4}, "sunlight_absorbed_by_an_opaque_piece_percent": 37, "daylight_through_a_10_nm_film_percent": 19, "width_of_hyperbolic_range_eV": 0.0, "absorption_of_a_small_sphere_in_water_um2_per_um3": {"400 to 700 nm": 13, "700 to 1350 nm": 3.2}, "mean_interband_ε2_from_800_to_2500_nm": 39}, "ground_state": {"method": "r²SCAN", "program": "dft", "energy_above_hull_meV_per_atom": 62, "magnetic_order": "none"}, "notes_on_the_results": {"notes": ["The free electrons' plasma energy is 3.77 eV (2.9 along a, 2.9 along b and 5.1 along c). The plasmon is given for light polarised along c, where the crystal conducts best. That polarisation's ε₁ first rises through zero at 1.00 eV, but with an ε₂ of 41 that is too damped to count as a plasmon. The lowest zero that is sharp, or has little loss, is the plasmon at 13.27 eV.", "For light polarised along c, the ε₂ of the transitions between bands is already over 1 at 0.3 eV, the lowest energy that is looked at, so no onset is given. A clear window, in which it stays under 1 just above the plasmon, is looked for only where the plasmon lies under 5 eV.", "At 633 nm, by axis, ε is −6.8 + 29i along a, −3.6 + 29i along b and −21 + 31i along c. Depending on the polarisation, it reflects 64% along a, 62% along b and 74% along c, a contrast of 12 points.", "The absorption of a small sphere of it in water has no strong, clear peak between 0.5 and 5 eV, but rises to 53 μm² per μm³ by 5 eV. The sphere's plasmon needs ε₁ near −3.5 and a small ε₂.", "From 0.38 eV to 1.00 eV, ε₁ is negative for one polarisation and positive for another, and that is the widest of several such stretches. But to count as hyperbolic it has to be larger in size than ε₂ in both, and no such range is 0.05 eV wide. Within that stretch it comes nearest at 0.68 eV, where ε is 26 + 41i along a, 15 + 35i along b and −37 + 49i along c.", "The remaining notes are on the crystal's structure and ground state.", "The crystal lies 62 meV per atom above another structure of this formula, one built by analogy with a form of LaZn₂Al, in space group C2/m."]}, "run_times": {"this_property": ["r²SCAN single point with independent-particle optics (8 atoms, 360 k-points, 180-point k-mesh for the optics, 115 bands, k·p interpolation between the k-points): 72 s on 4 vCPUs (AMD EPYC)."]}}